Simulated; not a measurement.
{"formula": "BiSiF7", "space_group": "P2_1", "property": "second-order optical susceptibility", "method": {"name": "r²SCAN perturbation theory to third order, for the electrons at low frequency with the ions held", "program": "The DFT code, with our own scripts for the figures over directions", "known_error": "In our tests on 17 crystals with gaps over 1.5 eV in r²SCAN, a main entry was typically 15% from the one measured with infrared light and at worst 3 times it, in NaNO₂, and small entries were far rougher."}, "notes": ["The response has local fields but no excitons, and keeps r²SCAN's own gap, which is about 6.3 eV on its k-mesh, though a mesh can miss the band edges.", "d is half of χ⁽²⁾, in Voigt's notation with x along a, y along b and z normal to both. Symmetry, and Kleinman's at low frequency, gives the entries that aren't listed, and all change sign in the inverted crystal.", "A powder's d is Kurtz and Perry's root mean square over orientations, which ignores phase matching. The largest d is a size, without its sign.", "Miller's ratio is the powder's d over the cube of the mean linear susceptibility.", "If spin–orbit coupling, which this response leaves out, makes the real gap narrower than r²SCAN's is without it, the electrons' response is probably larger.", "Where a cation has a lone pair, as Pb, Bi and Sn can, r²SCAN can greatly overstate the polar distortion, as it did in PbTiO₃ and Sn₂P₂S₆.", "The tests that give the known error had no compound of Bi.", "The remaining notes are on the crystal's structure and ground state.", "Without spin–orbit coupling, the gap in r²SCAN of a compound of Pb, Bi or Po can be far wider than the real one, as it is in PbTe and Bi₂Te₃.", "With spin–orbit coupling a gap in r²SCAN is usually too narrow, so it needn't be nearer the real one than the gap without."], "structure": {"cell": {"a": 5.915, "b": 5.185, "c": 7.864, "beta": 100.4}, "sites": [["Bi", "2a", 0.1689, 0, 0.1841], ["Si", "2a", 0.2996, 0.0233, 0.7174], ["F", "2a", 0.0681, 0.8357, 0.7176], ["F", "2a", 0.1031, 0.6301, 0.0387], ["F", "2a", 0.127, 0.2921, 0.7105], ["F", "2a", 0.2535, 0.0156, 0.5013], ["F", "2a", 0.3488, 0.0452, 0.9386], ["F", "2a", 0.4739, 0.7227, 0.2852], ["F", "2a", 0.4752, 0.7674, 0.732]], "relaxed_in": "r²SCAN", "starting_structure": "a guess, made by putting other elements into another crystal's structure, and relaxing or resizing it with learned potentials"}, "values": {"powder_d_pm_per_V": 0.19, "largest_d_with_pump_and_harmonic_polarised_alike_pm_per_V": 0.32, "light_polarised_for_that_d": "along b", "d_pm_per_V": {"d22": -0.32, "d16": 0.23, "d14": 0.07, "d23": 0.06}, "refractive_indices_for_light_polarised": {"at θ = 51° from z and φ = 180° from x": 1.549, "along b": 1.551, "at θ = 39° from z and φ = 0° from x": 1.565}, "miller_ratio_pm_per_V": 0.066}, "ground_state": {"method": "r²SCAN", "program": "dft", "energy_above_hull_meV_per_atom": 0, "magnetic_order": "none"}, "run_times": {"this_property": ["r²SCAN DFPT Raman tensors and χ⁽²⁾ with their ground state (18 atoms, 18 k-points, 48-point k-mesh for the density and further k-points of its own for the field's response): 62 s on 16 vCPUs (AMD EPYC)."]}}